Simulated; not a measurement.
{"formula": "RhPdCuSb", "space_group": "F-43m", "property": "relaxed structure and formation energy", "method": {"name": "r²SCAN", "program": "dft", "known_error": "On compounds other than oxides and halides in our tests, it missed measured formation enthalpies by 0.06 eV per atom and volumes by 1.6% on average. Its competing phases and elements may have used any of our builds. Put on one zero, their energies agreed within 0.13 meV per atom in nine of ten, but about one magnetic run in fifty ended in another state."}, "notes": ["A learned potential took the relaxation's first steps, and DFT finished it. No distortion of lower symmetry was looked for, except any that an order of spins or orbitals brings, so the crystal may be unstable against one.", "The values with spin–orbit coupling rest on a further run, with no atom moved. All the others leave it out.", "The hull is built from a list of measured and predicted phases of these elements, in the same method. Most of those were relaxed by a learned potential and then loosely by DFT, which in a few left the potential's cell as it was.", "In our tests the cohesive energies of 22 transition metals missed by 0.4 eV per atom on average, and a compound carries its elements' errors in proportion.", "The states at the Fermi level are averaged over about 0.1 eV.", "Our list of phases has no other structure of this formula, so none was compared."], "caution": "Some of these results are doubtful; see the notes after them.", "values": {"formation_energy_eV_per_atom": -0.257, "energy_above_hull_meV_per_atom": 88, "cohesive_energy_eV_per_atom": 4.25, "band_gap_eV": 0.0, "states_at_fermi_level_per_eV_per_atom": 0.55, "unenhanced_sommerfeld_coefficient_mJ_per_K2_per_mol_of_atoms": 1.3, "density_g_per_cm3": 10.83, "volume_Å3_per_atom": 15.13, "magnetic_order": "none", "formation_energy_with_spin_orbit_eV_per_atom": -0.249, "band_gap_with_spin_orbit_eV": 0.0, "states_at_fermi_level_with_spin_orbit_per_eV_per_atom": 0.56, "dimensions_of_bonding": 3, "is_polar": false, "nearest_neighbours_Å": {"Pd–Cu": 2.7, "Rh–Cu": 2.7, "Rh–Sb": 2.7}, "neighbours": {"Rh": "4 Cu at 2.70 Å, 4 Sb at 2.70 Å and 6 Pd at 3.12 Å", "Pd": "4 Cu at 2.70 Å, 4 Sb at 2.70 Å and 6 Rh at 3.12 Å", "Cu": "4 Rh at 2.70 Å, 4 Pd at 2.70 Å and 6 Sb at 3.12 Å", "Sb": "4 Rh at 2.70 Å, 4 Pd at 2.70 Å and 6 Cu at 3.12 Å"}, "lowest_mixture_of_other_formulas": [{"formula": "Rh2CuSb", "space_group": "I4/mmm", "share_of_atoms": 0.286, "formation_energy_eV_per_atom": -0.316, "structure_is_from": "OQMD"}, {"formula": "Pd8Sb3", "space_group": "R-3c", "share_of_atoms": 0.262, "formation_energy_eV_per_atom": -0.45, "structure_is_from": "the Materials Project"}, {"formula": "PdCu3", "space_group": "P4/mmm", "share_of_atoms": 0.238, "formation_energy_eV_per_atom": -0.102, "structure_is_from": "the Materials Project"}, {"formula": "RhSb", "space_group": "Pnma", "share_of_atoms": 0.214, "formation_energy_eV_per_atom": -0.524, "structure_is_from": "the Materials Project"}], "energy_above_that_mixture_meV_per_atom": 88}, "structure": {"cell": {"a": 6.232}, "sites": [["Rh", "4a", 0, 0, 0], ["Pd", "4b", 0.5, 0.5, 0.5], ["Cu", "4c", 0.25, 0.25, 0.25], ["Sb", "4d", 0.75, 0.75, 0.75]], "relaxed_in": "r²SCAN", "before_relaxation": {"source": "a calculated one from the Alexandria database", "space_group": "F-43m", "cell": {"a": 6.295}, "sites": [["Rh", "4a", 0, 0, 0], ["Pd", "4b", 0.5, 0.5, 0.5], ["Cu", "4c", 0.25, 0.25, 0.25], ["Sb", "4d", 0.75, 0.75, 0.75]]}}, "notes_on_the_results": {"notes": ["In a separate calculation of its elastic constants at 0 K, a strain lowered the structure's energy, so it came out mechanically unstable. These values are for it undistorted.", "The formation energy is relative to fcc Rh, fcc Pd (ferromagnetic in r²SCAN, unlike the real metal; the moments lower that metal by about 10 meV per Pd atom), fcc Cu and rhombohedral Sb.", "No lower state came from starting with parallel or opposed spins."]}, "run_times": {"relaxation_and_ground_state": ["The learned potential PET-MAD, first guess at the structure, which DFT may not use (4 atoms): 14 s on 4 vCPUs (AMD EPYC).", "r²SCAN single point, 7 runs: from 6 s (4 atoms, 5×5×5 k-mesh, spin-polarised) to 21 s (8 atoms, 256 k-points, spin-polarised, light settings) on 4 vCPUs (AMD EPYC), summing to 81 s.", "r²SCAN relaxation, 2 runs (4 atoms, 4 steps): 9 s (9×9×9 k-mesh) and 16 s (15×15×15 k-mesh) on 4 vCPUs (AMD EPYC).", "r²SCAN single point with band energies (4 atoms, 9×9×9 k-mesh, bands at 132 k-points): 10 s on 4 vCPUs (AMD EPYC).", "r²SCAN single point with density of states (4 atoms, 13×13×13 k-mesh): 13 s on 4 vCPUs (AMD EPYC).", "r²SCAN+SOC single point with density of states (4 atoms, 13×13×13 k-mesh): 15 s on 16 vCPUs (AMD EPYC).", "Together these used 14 vCPU-minutes."]}}